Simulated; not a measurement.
{"formula": "CsGeI3", "space_group": "R3m", "property": "relaxed structure and ground state", "method": {"name": "r²SCAN+D4", "program": "dft", "in_general": "The crystal is relaxed with density functional theory in a plane-wave PAW code, using r²SCAN+D4, with spin. That is r²SCAN, a meta-GGA functional, with the D4 correction for dispersion forces. DFT starts from a learned potential's guess (PET-MAD or PET-OMat) where that lies near the starting structure, and from the starting structure too where the guess goes far. A few collinear magnetic orders are tried wherever a moment survives, and the relaxation keeps the starting symmetry unless such an order lowers it. All this is at 0 K, for perfectly ordered crystals, without zero-point energy, spin–orbit coupling or a Hubbard U. D4 adds an attraction between pairs of atoms, whose strength goes by their elements, their numbers of neighbours and their estimated charges, and a term for triples. For many elements the pairs' strength can change abruptly with the number of neighbours, which put steps of up to 40 meV per atom in the energies of their measured crystals as we scaled the cells. Such steps turned up with Be, Na, Mg, K, Ca, Cr, Mn, Fe, Co, Ni, Rb, Sr, Tc, Ru, Pd, In, Sn, Cs, Ba, Eu, Re, Os, Tl and Pb, though seldom with some of them. Smaller ones, of up to about 7 meV per atom, also turned up with some of the other elements, most often Mo and W.", "caveats": ["Spin–orbit coupling, which is left out, may narrow this gap. In our tests on 207 iodides, pooled over methods from PBE and r²SCAN to hybrids and G₀W₀, it took 0.2 eV off the gap in the median, and up to 0.5."]}, "notes": ["The dispersion term of r²SCAN+D4 can change abruptly with an atom's number of neighbours. As we scaled measured crystals' cells, this put steps of up to 5 meV per atom in the energies of some with Cs. We didn't check this crystal or its elements' references for such a step. One could make its cell and energy wrong."], "structure": {"cell": {"a": 8.386, "c": 10.688}, "sites": [["Cs", "3a", 0, 0, 0], ["Ge", "3a", 0, 0, 0.4667], ["I", "9b", 0.1646, 0.8354, 0.3391]], "relaxed_in": "r²SCAN+D4", "starting_structure": "a measured one from the Crystallography Open Database", "before_relaxation": {"space_group": "R3m", "cell": {"a": 8.358, "c": 10.61}, "sites": [["Cs", "3a", 0, 0, 0], ["Ge", "3a", 0, 0, 0.4706], ["I", "9b", 0.1639, 0.8361, 0.3391]]}}, "values": {"volume_Å3_per_atom": 43.4, "density_g_per_cm3": 4.49, "formation_energy_eV_per_atom": -0.925, "band_gap_eV": 1.01, "least_direct_gap_eV": 1.01, "magnetic_order": "none"}, "measured": ["Measured at an unlisted temperature: a = 8.358 Å and c = 10.610 Å (Stoumpos et al., Journal of the American Chemical Society, 2015; COD 4123710). The relaxed volume is 1.4% larger. In the measured cell, the relaxed fractional coordinates put every atom within 0.04 Å of its measured place."], "notes_on_the_results": {"notes": ["Relaxed CsGeI₃: space group R3m, 5 atoms in the primitive cell, 43.40 Å³ per atom, 4.49 g/cm³", "Neighbours: Cs has 12 I (6 at 4.19, 3 at 4.27 and 3 at 4.34 Å) [CsI₁₂ cuboctahedron]. Ge has 6 I (3 at 2.75 and 3 at 3.29 Å). I has 2 Ge at 2.75 and 3.29 Å (168° apart) and 4 Cs (2 at 4.19, 1 at 4.27 and 1 at 4.34 Å).", "Formation energy: −0.925 eV per atom, from bcc Cs (space group Im-3m), Ge (space group Fd-3m) and solid I₂ (space group Cmce).", "Magnetism: no moments survive from a start with parallel spins.", "Band gap (r²SCAN+D4): 1.01 eV, direct, at the zone-boundary point k = (0, 0, 1.5). Spin–orbit coupling, which is left out, may narrow this gap. In our tests on 207 iodides, pooled over methods from PBE and r²SCAN to hybrids and G₀W₀, it took 0.2 eV off the gap in the median, and up to 0.5. Here k is in the reciprocal axes of the conventional cell."]}, "run_times": {"this_calculation": ["r²SCAN+D4 single point (5 atoms, 54 k-points, spin-polarised): 25 s on 4 vCPUs (Intel Xeon).", "r²SCAN+D4 relaxation, 2 runs (5 atoms): 76 s (54 k-points, 9 steps) and 1.9 min (196 k-points, 8 steps) on 4 vCPUs (Intel Xeon).", "r²SCAN+D4 single point with band energies, 2 runs (5 atoms, 54 k-points): 11 s (bands at 3 k-points) and 21 s (bands at 35 k-points) on 4 vCPUs.", "Together these used 16 vCPU-minutes."]}}